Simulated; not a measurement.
{"series": "Core levels after adsorption of MoOCl4 on the close-packed faces of bare metals", "what_changes": "the metal", "about": "These values are gathered from the members' own records, and the series may have further members that aren't given here. A pair of members is compared in the methods that have both. The methods disagree on it if two put it in opposite orders, each by more than any stated margin, and it's otherwise too close to tell if one is within that margin. Signs are counted likewise. A percentage is null where the mean size is within the margin. Agreement between methods doesn't show that they're right.", "quantities": [{"quantity": "Mo 3d5/2 binding energy from the Fermi level, in eV", "methods_and_checks": ["Plane-wave PAW DFT in VASP 6.6.1, as the difference of total energies with and without a core hole, corrected on a surface for the hole's periodic images. Each functional takes the same structure, which r²SCAN+rVV10 in our DFT code relaxed, mostly from a learned potential's proposal. Each element's binding energies are tied to one measured line, so the functionals' agreement on their size shows little, and it's their changes between members that test them. The runs have a frozen core, and on our test molecules r²SCAN's 2p shifts of Al, Si, P and S were on average 6 to 7% larger than all-electron PySCF's, by up to 0.6 eV, and some metals' were off by as large a share or more. A small shift whose initial- and final-state parts nearly cancel can be off by a larger one. A member with unlike atoms of an element gives the sort that its note names. Unless the quantity names an element, that atom can be of another element from one member to the next, as the one that binds comes first. Outside metals each face has its own zero, its vacuum level, so a change of binding energy between faces includes that of their potentials, and spectra wouldn't show it as it stands. Members can differ in their site and coverage, and their own records have the known errors."], "members": [{"member": "bare Co(0001)", "note": "3d5/2 of Mo in MoOCl4, bonded to O and 4 Cl, and to 2 Co of the surface; its own record has a doubt; its sort is unchecked against measurements", "r²SCAN": 228.51, "RPBE": 228.62, "PBEsol": 228.61}, {"member": "bare Cu(111)", "note": "3d5/2 of Mo in MoOCl4, bonded to O and 4 Cl, and to Cu of the surface; its sort is unchecked against measurements", "r²SCAN": 229.54, "RPBE": 229.38, "PBEsol": 229.35}, {"member": "bare Rh(111)", "note": "3d5/2 of Mo in MoOCl4, bonded to O and 4 Cl, and to Rh of the surface; its sort is unchecked against measurements", "r²SCAN": 229.12, "RPBE": 229.03, "PBEsol": 229.04}, {"member": "bare Ir(111)", "note": "3d5/2 of Mo in MoOCl4, bonded to O and 4 Cl, and to 2 Ir of the surface; its own record has a doubt; its sort is unchecked against measurements", "r²SCAN": 229.37, "RPBE": 229.22, "PBEsol": 229.21}], "agreement": {"margin": 0.1, "all methods": {"on_each_member's_sign": {"agree": 4, "disagree": 0}, "on_each_pair's_order": {"agree": 6, "disagree": 0}}, "RPBE against r²SCAN": {"on_each_member's_sign": {"agree": 4, "disagree": 0}, "on_each_pair's_order": {"agree": 6, "disagree": 0}, "mean_difference": -0.0725, "mean_absolute_difference_as_percent_of_the_mean_size": 0.1, "mean_absolute_difference_in_changes_between_members_as_percent_of_their_mean_size": 26.0}, "PBEsol against r²SCAN": {"on_each_member's_sign": {"agree": 4, "disagree": 0}, "on_each_pair's_order": {"agree": 6, "disagree": 0}, "mean_difference": -0.0825, "mean_absolute_difference_as_percent_of_the_mean_size": 0.1, "mean_absolute_difference_in_changes_between_members_as_percent_of_their_mean_size": 28.4}}}, {"quantity": "shift from free MoOCl4's Mo bonded to O and 4 Cl, in eV", "methods_and_checks": ["Plane-wave PAW DFT in VASP 6.6.1, as the difference of total energies with and without a core hole, corrected on a surface for the hole's periodic images. Each functional takes the same structure, which r²SCAN+rVV10 in our DFT code relaxed, mostly from a learned potential's proposal. Each element's binding energies are tied to one measured line, so the functionals' agreement on their size shows little, and it's their changes between members that test them. The runs have a frozen core, and on our test molecules r²SCAN's 2p shifts of Al, Si, P and S were on average 6 to 7% larger than all-electron PySCF's, by up to 0.6 eV, and some metals' were off by as large a share or more. A small shift whose initial- and final-state parts nearly cancel can be off by a larger one. A member with unlike atoms of an element gives the sort that its note names. Unless the quantity names an element, that atom can be of another element from one member to the next, as the one that binds comes first. Outside metals each face has its own zero, its vacuum level, so a change of binding energy between faces includes that of their potentials, and spectra wouldn't show it as it stands. Members can differ in their site and coverage, and their own records have the known errors."], "members": [{"member": "bare Co(0001)", "note": "3d5/2 of Mo in MoOCl4, bonded to O and 4 Cl, and to 2 Co of the surface; counted from free MoOCl4's Mo bonded to O and 4 Cl; its own record has a doubt; its sort is unchecked against measurements", "r²SCAN": -6.55, "RPBE": -6.15, "PBEsol": -5.82}, {"member": "bare Cu(111)", "note": "3d5/2 of Mo in MoOCl4, bonded to O and 4 Cl, and to Cu of the surface; counted from free MoOCl4's Mo bonded to O and 4 Cl; its sort is unchecked against measurements", "r²SCAN": -5.69, "RPBE": -5.57, "PBEsol": -5.26}, {"member": "bare Rh(111)", "note": "3d5/2 of Mo in MoOCl4, bonded to O and 4 Cl, and to Rh of the surface; counted from free MoOCl4's Mo bonded to O and 4 Cl; its sort is unchecked against measurements", "r²SCAN": -5.82, "RPBE": -5.55, "PBEsol": -5.21}, {"member": "bare Ir(111)", "note": "3d5/2 of Mo in MoOCl4, bonded to O and 4 Cl, and to 2 Ir of the surface; counted from free MoOCl4's Mo bonded to O and 4 Cl; its own record has a doubt; its sort is unchecked against measurements", "r²SCAN": -5.15, "RPBE": -4.98, "PBEsol": -4.68}], "agreement": {"margin": 0.1, "all methods": {"on_each_member's_sign": {"agree": 4, "disagree": 0}, "on_each_pair's_order": {"agree": 5, "disagree": 0, "too_close_to_tell": 1}}, "RPBE against r²SCAN": {"on_each_member's_sign": {"agree": 4, "disagree": 0}, "on_each_pair's_order": {"agree": 5, "disagree": 0, "too_close_to_tell": 1}, "mean_difference": 0.24, "mean_absolute_difference_as_percent_of_the_mean_size": 4.1, "mean_absolute_difference_in_changes_between_members_as_percent_of_their_mean_size": 21.7}, "PBEsol against r²SCAN": {"on_each_member's_sign": {"agree": 4, "disagree": 0}, "on_each_pair's_order": {"agree": 5, "disagree": 0, "too_close_to_tell": 1}, "mean_difference": 0.56, "mean_absolute_difference_as_percent_of_the_mean_size": 9.7, "mean_absolute_difference_in_changes_between_members_as_percent_of_their_mean_size": 24.0}}}, {"quantity": "Cl 2p3/2 binding energy from the Fermi level, in eV", "methods_and_checks": ["Plane-wave PAW DFT in VASP 6.6.1, as the difference of total energies with and without a core hole, corrected on a surface for the hole's periodic images. Each functional takes the same structure, which r²SCAN+rVV10 in our DFT code relaxed, mostly from a learned potential's proposal. Each element's binding energies are tied to one measured line, so the functionals' agreement on their size shows little, and it's their changes between members that test them. The runs have a frozen core, and on our test molecules r²SCAN's 2p shifts of Al, Si, P and S were on average 6 to 7% larger than all-electron PySCF's, by up to 0.6 eV, and some metals' were off by as large a share or more. A small shift whose initial- and final-state parts nearly cancel can be off by a larger one. A member with unlike atoms of an element gives the sort that its note names. Unless the quantity names an element, that atom can be of another element from one member to the next, as the one that binds comes first. Outside metals each face has its own zero, its vacuum level, so a change of binding energy between faces includes that of their potentials, and spectra wouldn't show it as it stands. Members can differ in their site and coverage, and their own records have the known errors."], "members": [{"member": "bare Co(0001)", "note": "2p3/2 of Cl in MoOCl4, bonded to Mo, and to 3 Co of the surface; its sort is unchecked against measurements", "r²SCAN": 198.82, "RPBE": 198.83, "PBEsol": 198.88}, {"member": "bare Cu(111)", "note": "2p3/2 of Cl in MoOCl4, bonded to Mo, and to 2 Cu of the surface; its sort is unchecked against measurements", "r²SCAN": 198.76, "RPBE": 198.83, "PBEsol": 198.87}, {"member": "bare Rh(111)", "note": "2p3/2 of Cl in MoOCl4, bonded to Mo, and to 2 Rh of the surface; its sort is unchecked against measurements", "r²SCAN": 198.83, "RPBE": 198.92, "PBEsol": 198.99}, {"member": "bare Ir(111)", "note": "2p3/2 of Cl in MoOCl4, bonded to Mo, and to Ir of the surface; the mean of 1 at 197.54 and 2 at 198.01 in r²SCAN; its own record has a doubt; its sort is unchecked against measurements", "r²SCAN": 197.85, "RPBE": 197.96, "PBEsol": 198.01}], "agreement": {"margin": 0.1, "all methods": {"on_each_member's_sign": {"agree": 4, "disagree": 0}, "on_each_pair's_order": {"agree": 3, "disagree": 0, "too_close_to_tell": 3}}, "RPBE against r²SCAN": {"on_each_member's_sign": {"agree": 4, "disagree": 0}, "on_each_pair's_order": {"agree": 3, "disagree": 0, "too_close_to_tell": 3}, "mean_difference": 0.07, "mean_absolute_difference_as_percent_of_the_mean_size": 0.0, "mean_absolute_difference_in_changes_between_members_as_percent_of_their_mean_size": 10.7}, "PBEsol against r²SCAN": {"on_each_member's_sign": {"agree": 4, "disagree": 0}, "on_each_pair's_order": {"agree": 3, "disagree": 0, "too_close_to_tell": 3}, "mean_difference": 0.123, "mean_absolute_difference_as_percent_of_the_mean_size": 0.1, "mean_absolute_difference_in_changes_between_members_as_percent_of_their_mean_size": 11.7}}}, {"quantity": "shift from free MoOCl4's Cl bonded to Mo, in eV", "methods_and_checks": ["Plane-wave PAW DFT in VASP 6.6.1, as the difference of total energies with and without a core hole, corrected on a surface for the hole's periodic images. Each functional takes the same structure, which r²SCAN+rVV10 in our DFT code relaxed, mostly from a learned potential's proposal. Each element's binding energies are tied to one measured line, so the functionals' agreement on their size shows little, and it's their changes between members that test them. The runs have a frozen core, and on our test molecules r²SCAN's 2p shifts of Al, Si, P and S were on average 6 to 7% larger than all-electron PySCF's, by up to 0.6 eV, and some metals' were off by as large a share or more. A small shift whose initial- and final-state parts nearly cancel can be off by a larger one. A member with unlike atoms of an element gives the sort that its note names. Unless the quantity names an element, that atom can be of another element from one member to the next, as the one that binds comes first. Outside metals each face has its own zero, its vacuum level, so a change of binding energy between faces includes that of their potentials, and spectra wouldn't show it as it stands. Members can differ in their site and coverage, and their own records have the known errors."], "members": [{"member": "bare Co(0001)", "note": "2p3/2 of Cl in MoOCl4, bonded to Mo, and to 3 Co of the surface; counted from free MoOCl4's Cl bonded to Mo; its sort is unchecked against measurements", "r²SCAN": -1.95, "RPBE": -2.07, "PBEsol": -1.83}, {"member": "bare Cu(111)", "note": "2p3/2 of Cl in MoOCl4, bonded to Mo, and to 2 Cu of the surface; counted from free MoOCl4's Cl bonded to Mo; its sort is unchecked against measurements", "r²SCAN": -2.18, "RPBE": -2.24, "PBEsol": -2.01}, {"member": "bare Rh(111)", "note": "2p3/2 of Cl in MoOCl4, bonded to Mo, and to 2 Rh of the surface; counted from free MoOCl4's Cl bonded to Mo; its sort is unchecked against measurements", "r²SCAN": -1.82, "RPBE": -1.79, "PBEsol": -1.53}, {"member": "bare Ir(111)", "note": "2p3/2 of Cl in MoOCl4, bonded to Mo, and to Ir of the surface; the mean of 1 at -2.68 and 2 at -2.22 in r²SCAN; counted from free MoOCl4's Cl bonded to Mo; its own record has a doubt; its sort is unchecked against measurements", "r²SCAN": -2.38, "RPBE": -2.37, "PBEsol": -2.16}], "agreement": {"margin": 0.1, "all methods": {"on_each_member's_sign": {"agree": 4, "disagree": 0}, "on_each_pair's_order": {"agree": 6, "disagree": 0}}, "RPBE against r²SCAN": {"on_each_member's_sign": {"agree": 4, "disagree": 0}, "on_each_pair's_order": {"agree": 6, "disagree": 0}, "mean_difference": -0.035, "mean_absolute_difference_as_percent_of_the_mean_size": 2.6, "mean_absolute_difference_in_changes_between_members_as_percent_of_their_mean_size": 27.2}, "PBEsol against r²SCAN": {"on_each_member's_sign": {"agree": 4, "disagree": 0}, "on_each_pair's_order": {"agree": 6, "disagree": 0}, "mean_difference": 0.2, "mean_absolute_difference_as_percent_of_the_mean_size": 9.6, "mean_absolute_difference_in_changes_between_members_as_percent_of_their_mean_size": 29.3}}}, {"quantity": "O 1s binding energy from the Fermi level, in eV", "methods_and_checks": ["Plane-wave PAW DFT in VASP 6.6.1, as the difference of total energies with and without a core hole, corrected on a surface for the hole's periodic images. Each functional takes the same structure, which r²SCAN+rVV10 in our DFT code relaxed, mostly from a learned potential's proposal. Each element's binding energies are tied to one measured line, so the functionals' agreement on their size shows little, and it's their changes between members that test them. The runs have a frozen core, and on our test molecules r²SCAN's 2p shifts of Al, Si, P and S were on average 6 to 7% larger than all-electron PySCF's, by up to 0.6 eV, and some metals' were off by as large a share or more. A small shift whose initial- and final-state parts nearly cancel can be off by a larger one. A member with unlike atoms of an element gives the sort that its note names. Unless the quantity names an element, that atom can be of another element from one member to the next, as the one that binds comes first. Outside metals each face has its own zero, its vacuum level, so a change of binding energy between faces includes that of their potentials, and spectra wouldn't show it as it stands. Members can differ in their site and coverage, and their own records have the known errors."], "members": [{"member": "bare Co(0001)", "note": "1s of O in MoOCl4, bonded to Mo, and to 3 Co of the surface; its sort is unchecked against measurements", "r²SCAN": 530.43, "RPBE": 530.65, "PBEsol": 530.92}, {"member": "bare Cu(111)", "note": "1s of O in MoOCl4, bonded to Mo; its own record has a doubt; its sort is unchecked against measurements", "r²SCAN": 530.89, "RPBE": 530.92, "PBEsol": 531.05}, {"member": "bare Rh(111)", "note": "1s of O in MoOCl4, bonded to Mo; its own record has a doubt; its sort is unchecked against measurements", "r²SCAN": 529.99, "RPBE": 530.07, "PBEsol": 530.21}, {"member": "bare Ir(111)", "note": "1s of O in MoOCl4, bonded to Mo, and to Ir of the surface; its own record has a doubt; its sort is unchecked against measurements", "r²SCAN": 530.12, "RPBE": 530.18, "PBEsol": 530.37}], "agreement": {"margin": 0.1, "all methods": {"on_each_member's_sign": {"agree": 4, "disagree": 0}, "on_each_pair's_order": {"agree": 6, "disagree": 0}}, "RPBE against r²SCAN": {"on_each_member's_sign": {"agree": 4, "disagree": 0}, "on_each_pair's_order": {"agree": 6, "disagree": 0}, "mean_difference": 0.0975, "mean_absolute_difference_as_percent_of_the_mean_size": 0.0, "mean_absolute_difference_in_changes_between_members_as_percent_of_their_mean_size": 19.6}, "PBEsol against r²SCAN": {"on_each_member's_sign": {"agree": 4, "disagree": 0}, "on_each_pair's_order": {"agree": 6, "disagree": 0}, "mean_difference": 0.28, "mean_absolute_difference_as_percent_of_the_mean_size": 0.1, "mean_absolute_difference_in_changes_between_members_as_percent_of_their_mean_size": 33.9}}}, {"quantity": "shift from free MoOCl4's O bonded to Mo, in eV", "methods_and_checks": ["Plane-wave PAW DFT in VASP 6.6.1, as the difference of total energies with and without a core hole, corrected on a surface for the hole's periodic images. Each functional takes the same structure, which r²SCAN+rVV10 in our DFT code relaxed, mostly from a learned potential's proposal. Each element's binding energies are tied to one measured line, so the functionals' agreement on their size shows little, and it's their changes between members that test them. The runs have a frozen core, and on our test molecules r²SCAN's 2p shifts of Al, Si, P and S were on average 6 to 7% larger than all-electron PySCF's, by up to 0.6 eV, and some metals' were off by as large a share or more. A small shift whose initial- and final-state parts nearly cancel can be off by a larger one. A member with unlike atoms of an element gives the sort that its note names. Unless the quantity names an element, that atom can be of another element from one member to the next, as the one that binds comes first. Outside metals each face has its own zero, its vacuum level, so a change of binding energy between faces includes that of their potentials, and spectra wouldn't show it as it stands. Members can differ in their site and coverage, and their own records have the known errors."], "members": [{"member": "bare Co(0001)", "note": "1s of O in MoOCl4, bonded to Mo, and to 3 Co of the surface; counted from free MoOCl4's O bonded to Mo; its sort is unchecked against measurements", "r²SCAN": -3.67, "RPBE": -3.49, "PBEsol": -3.09}, {"member": "bare Cu(111)", "note": "1s of O in MoOCl4, bonded to Mo; counted from free MoOCl4's O bonded to Mo; its own record has a doubt; its sort is unchecked against measurements", "r²SCAN": -3.37, "RPBE": -3.39, "PBEsol": -3.14}, {"member": "bare Rh(111)", "note": "1s of O in MoOCl4, bonded to Mo; counted from free MoOCl4's O bonded to Mo; its own record has a doubt; its sort is unchecked against measurements", "r²SCAN": -3.99, "RPBE": -3.89, "PBEsol": -3.62}, {"member": "bare Ir(111)", "note": "1s of O in MoOCl4, bonded to Mo, and to Ir of the surface; counted from free MoOCl4's O bonded to Mo; its own record has a doubt; its sort is unchecked against measurements", "r²SCAN": -3.44, "RPBE": -3.39, "PBEsol": -3.1}], "agreement": {"margin": 0.1, "all methods": {"on_each_member's_sign": {"agree": 4, "disagree": 0}, "on_each_pair's_order": {"agree": 3, "disagree": 0, "too_close_to_tell": 3}}, "RPBE against r²SCAN": {"on_each_member's_sign": {"agree": 4, "disagree": 0}, "on_each_pair's_order": {"agree": 3, "disagree": 0, "too_close_to_tell": 3}, "mean_difference": 0.0775, "mean_absolute_difference_as_percent_of_the_mean_size": 2.4, "mean_absolute_difference_in_changes_between_members_as_percent_of_their_mean_size": 31.1}, "PBEsol against r²SCAN": {"on_each_member's_sign": {"agree": 4, "disagree": 0}, "on_each_pair's_order": {"agree": 3, "disagree": 0, "too_close_to_tell": 3}, "mean_difference": 0.38, "mean_absolute_difference_as_percent_of_the_mean_size": 10.5, "mean_absolute_difference_in_changes_between_members_as_percent_of_their_mean_size": 51.7}}}, {"quantity": "shift from the substrate's own line, of a surface atom that the species has changed, in eV", "methods_and_checks": ["Plane-wave PAW DFT in VASP 6.6.1, as the difference of total energies with and without a core hole, corrected on a surface for the hole's periodic images. Each functional takes the same structure, which r²SCAN+rVV10 in our DFT code relaxed, mostly from a learned potential's proposal. Each element's binding energies are tied to one measured line, so the functionals' agreement on their size shows little, and it's their changes between members that test them. The runs have a frozen core, and on our test molecules r²SCAN's 2p shifts of Al, Si, P and S were on average 6 to 7% larger than all-electron PySCF's, by up to 0.6 eV, and some metals' were off by as large a share or more. A small shift whose initial- and final-state parts nearly cancel can be off by a larger one. A member with unlike atoms of an element gives the sort that its note names. Unless the quantity names an element, that atom can be of another element from one member to the next, as the one that binds comes first. Outside metals each face has its own zero, its vacuum level, so a change of binding energy between faces includes that of their potentials, and spectra wouldn't show it as it stands. Members can differ in their site and coverage, and their own records have the known errors."], "members": [{"member": "bare Co(0001)", "note": "2p3/2 of surface Co bonded to 9 Co, and to O of the species; its own record has a doubt; its sort is unchecked against measurements", "r²SCAN": -0.04, "RPBE": -0.07, "PBEsol": -0.08}, {"member": "bare Cu(111)", "note": "2p3/2 of surface Cu bonded to 9 Cu, and to Cl of the species; its sort is unchecked against measurements", "r²SCAN": -0.16, "RPBE": -0.17, "PBEsol": -0.17}, {"member": "bare Rh(111)", "note": "3d5/2 of surface Rh bonded to 9 Rh, and to Cl of the species; its sort is unchecked against measurements", "r²SCAN": -0.36, "RPBE": -0.36, "PBEsol": -0.35}, {"member": "bare Ir(111)", "note": "4f7/2 of surface Ir bonded to 9 Ir, and to O of the species; its own record has a doubt; its sort is unchecked against measurements", "r²SCAN": -0.06, "RPBE": -0.06, "PBEsol": -0.05}], "agreement": {"margin": 0.1, "all methods": {"on_each_member's_sign": {"agree": 2, "disagree": 0, "too_close_to_tell": 2}, "on_each_pair's_order": {"agree": 3, "disagree": 0, "too_close_to_tell": 3}}, "RPBE against r²SCAN": {"on_each_member's_sign": {"agree": 2, "disagree": 0, "too_close_to_tell": 2}, "on_each_pair's_order": {"agree": 3, "disagree": 0, "too_close_to_tell": 3}, "mean_difference": -0.01, "mean_absolute_difference_as_percent_of_the_mean_size": 6.5, "mean_absolute_difference_in_changes_between_members_as_percent_of_their_mean_size": 9.4}, "PBEsol against r²SCAN": {"on_each_member's_sign": {"agree": 2, "disagree": 0, "too_close_to_tell": 2}, "on_each_pair's_order": {"agree": 3, "disagree": 0, "too_close_to_tell": 3}, "mean_difference": -0.0075, "mean_absolute_difference_as_percent_of_the_mean_size": 11.3, "mean_absolute_difference_in_changes_between_members_as_percent_of_their_mean_size": 16.0}}}]}